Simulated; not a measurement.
{"formula": "Fe2BeP", "space_group": "Fm-3m", "property": "optical response and colour of a metal", "method": {"name": "r²SCAN", "program": "dft", "known_error": "In our tests on 21 metals, its reflectance near 633 nm missed the measured one by 4 percentage points in the median, but by 19 to 28 in copper, TiN and AuAl₂, and in an earlier test by 38 in VN."}, "notes": ["The spectrum is that of independent particles, without local fields or spin–orbit coupling. The free electrons' damping isn't calculated, but taken as 0.1 eV. The transitions between bands are smeared by 0.1 eV, and their lifetimes, which would smooth peaks and dips, are left out.", "A reflectance is a flat surface's at normal incidence, and the colour is that of its mirror reflection in daylight. They and ε are means over polarisations. The film is free-standing and has that mean ε, and the sunlight is AM1.5G. The sphere is far smaller than the wavelength, and a value for a range is a mean over photon energy.", "The lowest plasmon is taken as the first energy at which ε₁ rises through zero with an ε₂ under 2, or under 5 if that zero is sharp. The strongest peak of energy loss can lie far higher.", "The remaining notes are on the crystal's structure and ground state.", "r²SCAN puts the magnetic metals Cr, Fe and Co too low in energy beside many of their compounds, so one that has been made can seem unstable, most of all where that element is among its competing phases."], "structure": {"cell": {"a": 5.244}, "sites": [["Fe", "8c", 0.25, 0.25, 0.25], ["Be", "4a", 0, 0, 0], ["P", "4b", 0.5, 0.5, 0.5]], "relaxed_in": "r²SCAN", "starting_structure": "a calculated one from the Open Quantum Materials Database"}, "values": {"unscreened_plasma_energy_of_free_electrons_eV": 5.75, "lowest_plasmon_eV": 4.43, "interband_onset_eV": null, "width_of_clear_window_above_plasmon_eV": 0.0, "reflectance_percent": {"450 nm": 51, "550 nm": 53, "633 nm": 46, "650 nm": 46}, "permittivity_at_633_nm": {"ε1": 12, "ε2": 17}, "interband_ε2": {"0.5 eV": 32, "0.75 eV": 8.7, "1 eV": 4.4, "1.25 eV": 4.0, "1.5 eV": 6.5, "2 eV": 17, "3 eV": 15, "5 eV": 3.5}, "colour_CIELAB": {"L*": 77, "a*": -8, "b*": 0, "C*": 8}, "sunlight_absorbed_by_an_opaque_piece_percent": 45, "daylight_through_a_10_nm_film_percent": 19, "absorption_of_a_small_sphere_in_water_um2_per_um3": {"400 to 700 nm": 12, "700 to 1350 nm": 9.3}, "mean_interband_ε2_from_800_to_2500_nm": 7.8}, "ground_state": {"method": "r²SCAN", "program": "dft", "energy_above_hull_meV_per_atom": 118, "magnetic_order": "none"}, "notes_on_the_results": {"notes": ["The mean ε₁ first rises through zero at 1.33 eV, but with an ε₂ of 5.9 that is too damped to count as a plasmon. The lowest zero that is sharp, or has little loss, is the plasmon at 4.43 eV.", "Up to 8 eV, the mean ε₂ of the transitions between bands has local peaks of 28 at 2.4 eV, 18 at 3.6 eV, 13 at 6.0 eV and 11 at 7.2 eV. It is already over 1 at 0.3 eV, the lowest energy that is looked at, so no onset is given. It is over 1 at the plasmon, so no clear window, in which it would stay under 1, opens there.", "Between 0.5 and 5 eV, a small sphere of it in water absorbs with its most prominent peak at 4.23 eV, where its cross-section for each volume is 105 μm² per μm³ and ε is −2.4 + 4.0i. The sphere's plasmon needs ε₁ near −3.5 and a small ε₂."]}, "run_times": {"this_property": ["r²SCAN single point with independent-particle optics (4 atoms, 12×12×12 k-mesh, 44 bands, k·p interpolation between the k-points): 20 s on 4 vCPUs (Intel Xeon)."]}}